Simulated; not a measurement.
{"material": "amorphous Hf₂Si₂O₅N₂", "defect": "As in place of Si", "method": "These results are calculated by density functional theory, in the hybrid HSE06 unless a key names another functional. The film is modelled by 6 periodic cells, with no surface, which were chosen from 12 for a low energy, a wide gap and few dangling bonds. First the learned potential PET-MAD-S 1.6 quenched them from the melt at about 70 K/ps, with springs to keep hot anions from pairing. r²SCAN then aged each by keeping whichever of over 100 local disturbances lowered it, and r²SCAN+rVV10 relaxed it to zero stress. Plain r²SCAN then relaxed its atoms once more. Each site is a random Si atom of a cell. The film only relaxes about the defect, and isn't melted or annealed with it, so an impurity that was there during growth may be bonded otherwise. Our plane-wave PAW DFT code relaxed each charge at fixed volume and spin, first in r²SCAN (500 eV) from distorted starts and from the neighbouring charges' structures, and then in HSE06 (450 eV) from the best of those, at Γ. Spin–orbit coupling and zero-point motion are left out. Charged cells have Kumagai and Oba's correction, and vertical levels that of Gake et al., both in our own code, with the film's dielectric constants from perturbation theory in r²SCAN, at Γ in one to three of its cells.", "known_error": "In our tests, mostly on vacancies, H and main-group guests in oxides and nitrides, a site's thermodynamic level in HSE06 moved by 0.05 eV in VASP at the same structures (root mean square), by 0.2 in a cell four times as large, and by 0.2 with 60% more starts, which moved a mean of six sites by 0.1. Most hardly moved, and a few by 1 eV or more. Those starts moved HSE06's vertical levels by 0.4 eV, and formation energies in both HSE06 and r²SCAN by 0.2, apart from two sites in Si₃N₄. Where we compared them, HSE06's gaps of such cells lay from about 1.5 eV under measured ones (SiO₂ and AlN) to about 1 over (Nb₂O₅), so whether a level near an edge is in a real film's gap isn't settled.", "check_against_measurements": "We found no measured level of an identified defect in an amorphous nitride. In HSE06, eleven vertical levels in amorphous oxides were 0.9 eV from measured absorption, photoemission and detrapping energies (root mean square), which misses our bar of 0.6, though an absorption also has the attraction that these leave out. The error in a change was 1.2 eV, against 2.1 for predicting none. HSE06's thermodynamic levels in two silicate glasses failed against redox potentials in melts: under 80% of pairs were in order, and changes were worse than predicting none. A melt compensates each charge and these cells don't, and the errors follow the defect's charge, by about 1 eV for each unit.", "definitions": "A level is the Fermi level at which two relaxed charges are equal in energy, whatever barrier lies between them. A vertical level keeps the atoms of its first charge, and has no attraction between electron and hole. Each method's edges are its own highest filled and lowest empty levels of the same cell with nothing added. They can be tail states, and they and the film's own traps can lie on the miscoordinated atoms that a fast quench leaves. U is the level at which a charge gains an electron less that at which it loses one. It is given only at sites where every carrier is on or beside the defect, and the spin on the As changes in both steps with no bond between anions made or broken, so its mean needn't be the difference of the mean levels. A carrier counts as spread if under about half of it lies in a sphere of 15 atoms' volume. So small a cell can't hold a shallow, hydrogen-like state. A state with no unpaired electron is spin-restricted. Each method has its own state of each charge, which is the lowest that it found, except that one with a spread carrier has to be 0.7 eV lower to count, and one with a carrier trapped elsewhere 0.5 eV. Charges that weren't tried can be lower, as the film itself can trap further carriers. A bond is any contact within 0.45 Å of the covalent radii's sum that no third atom bridges at over 80°. Formation energies have the Fermi level at the method's own valence edge, and exchange atoms with black As and Si. They leave out what the glass itself gained, where undoing the defect shows a gain. If the As held all the change, its formal valence would be the charge plus 4. An atom's spin or share is that in its Voronoi cell.", "charges_tried": ["+1", "0", "−1"], "site": "5 of 6", "place_angstrom": [4.04, 7.54, 2.38], "bonds_of_the_Si_that_was_there_in_r2scan": "O at 1.63, O at 1.63, O at 1.66, N at 1.69 Å", "the_host_cells_atoms_by_number_of_bonds_in_r2scan": {"Hf": {"4": 2, "5": 2, "6": 10, "7": 6}, "N": {"3": 11, "4": 8, "5": 1}, "O": {"2": 23, "3": 24, "4": 3}, "Si": {"4": 20}}, "structure_before_relaxing_made_from_the_r2scan_host": {"lattice_angstrom": [[10.618, -0.481, -0.106], [-0.513, 11.614, -0.284], [-0.089, -0.256, 11.61]], "positions_angstrom": {"Hf1": [6.09, 10.87, 4.7], "Hf2": [5.88, 0.7, 11.68], "Hf3": [9.76, 3.67, 6.21], "Hf4": [1.76, 4.45, 9.17], "Hf5": [2.47, 8.96, 8.69], "Hf6": [9.91, 1.91, 2.24], "Hf7": [1.46, 0.13, 4.27], "Hf8": [2.86, 9.08, 4.97], "Hf9": [1.27, 7.53, 0.09], "Hf10": [4.61, 1.4, 3.72], "Hf11": [6.99, 8.47, 8.68], "Hf12": [1.08, 6.0, 3.4], "Hf13": [9.9, 6.25, 8.95], "Hf14": [1.81, 0.58, 9.73], "Hf15": [5.32, -0.4, 8.41], "Hf16": [8.43, -0.03, 9.3], "Hf17": [5.89, 6.72, 4.88], "Hf18": [1.42, 6.44, 6.51], "Hf19": [10.07, 9.62, 10.82], "Hf20": [10.38, 9.17, 7.0], "N21": [6.14, 7.63, 6.65], "N22": [10.36, 0.13, 10.39], "N23": [6.43, 0.44, 9.86], "N24": [4.68, 5.22, 5.79], "N25": [2.71, 1.22, 2.49], "N26": [1.7, 9.86, 3.48], "N27": [3.56, 3.17, 3.98], "N28": [1.33, 4.07, 2.5], "N29": [8.08, 9.82, 10.1], "N30": [0.23, 5.09, 7.69], "N31": [3.77, 3.9, 9.77], "N32": [4.62, 10.05, 6.0], "N33": [8.84, 2.13, 9.4], "N34": [4.44, 7.88, 3.98], "N35": [3.41, 7.6, 6.94], "N36": [6.13, 10.68, 0.53], "N37": [3.26, 1.52, 11.28], "N38": [-0.24, 3.24, 0.46], "N39": [10.15, 5.33, 4.83], "N40": [0.63, 1.97, 3.83], "O41": [10.26, 7.29, 3.1], "O42": [2.8, 5.41, 7.72], "O43": [8.35, 2.83, 2.98], "O44": [2.47, 7.1, 2.05], "O45": [5.02, 6.34, 1.87], "O46": [7.47, 2.22, 0.49], "O47": [5.77, 5.27, 11.04], "O48": [8.82, 7.84, 8.15], "O49": [6.4, 3.51, 9.19], "O50": [4.63, 1.17, 7.47], "O51": [4.69, 9.06, 8.51], "O52": [9.15, 0.14, 1.98], "O53": [9.87, 9.94, 2.9], "O54": [4.3, 8.8, 1.39], "O55": [5.83, 2.0, 2.27], "O56": [2.04, 4.97, 5.07], "O57": [7.78, 6.66, 4.2], "O58": [4.47, 3.91, 0.88], "O59": [8.12, 3.71, 7.21], "O60": [2.02, 1.0, 7.81], "O61": [5.23, 5.86, 8.55], "O62": [1.74, 7.43, 4.76], "O63": [2.45, 8.1, 10.43], "O64": [8.56, 4.93, 9.47], "O65": [5.99, 1.1, 5.02], "O66": [6.79, 4.5, 1.77], "O67": [2.13, 4.4, -0.09], "O68": [7.2, 9.95, 3.24], "O69": [10.13, 1.73, 6.39], "O70": [0.36, 5.96, 1.21], "O71": [8.37, 9.26, 0.91], "O72": [1.72, 9.71, 6.63], "O73": [3.01, 10.9, 9.09], "O74": [3.08, 0.7, 5.34], "O75": [7.27, -1.31, 8.09], "O76": [9.26, 10.97, 7.5], "O77": [0.87, 5.91, 10.16], "O78": [10.39, 10.8, 5.43], "O79": [0.55, 10.12, 9.12], "O80": [3.05, 3.07, 6.58], "O81": [-0.44, 8.03, 10.62], "O82": [4.67, 10.92, 3.02], "O83": [0.99, 2.65, 9.65], "O84": [9.69, 7.99, 5.55], "O85": [0.76, 7.8, 7.92], "O86": [1.76, -0.21, 0.22], "O87": [0.51, 9.14, 1.12], "O88": [6.41, 8.04, 10.59], "O89": [8.33, -0.1, 5.69], "O90": [3.76, 11.34, 0.65], "Si91": [7.13, 2.93, 1.91], "Si92": [9.35, 6.81, 4.5], "Si93": [3.2, 1.47, 6.83], "Si94": [5.55, 5.13, 0.95], "Si95": [10.17, 1.83, 10.39], "Si96": [8.38, 10.25, 2.23], "Si97": [0.35, 9.21, 2.73], "Si98": [4.81, 8.63, 6.88], "Si99": [9.75, 0.18, 6.35], "Si100": [8.0, 3.52, 8.86], "Si101": [7.07, 9.29, 11.37], "Si102": [0.84, 4.42, 0.93], "Si103": [4.27, 6.06, 7.24], "Si104": [4.78, 10.32, 1.49], "Si105": [3.4, 3.22, 11.27], "Si106": [2.08, 2.71, 3.21], "Si107": [3.43, 4.12, 5.36], "Si108": [5.3, 4.61, 9.61], "Si109": [2.92, 0.67, 0.92], "As110": [4.04, 7.54, 2.38]}}, "gap_in_hse06_ev": 4.62, "gap_in_r2scan_ev": 3.65, "levels": [{"charges": "+1/0", "above_valence_edge_in_hse06_ev": 3.01, "below_conduction_edge_in_hse06_ev": 1.61, "above_valence_edge_in_r2scan_ev": 2.23}, {"charges": "0/−1", "above_valence_edge_in_hse06_ev": 0.87, "below_conduction_edge_in_hse06_ev": 3.75, "above_valence_edge_in_r2scan_ev": 0.3}, {"charges": "+1/−1", "above_valence_edge_in_hse06_ev": 1.94, "below_conduction_edge_in_hse06_ev": 2.68, "above_valence_edge_in_r2scan_ev": 1.26}], "vertical_levels": [{"from_charge": "0", "to_charge": "+1", "above_valence_edge_in_hse06_ev": 0.48, "below_conduction_edge_in_hse06_ev": 4.14}, {"from_charge": "0", "to_charge": "−1", "above_valence_edge_in_hse06_ev": 3.52, "below_conduction_edge_in_hse06_ev": 1.1}, {"from_charge": "−1", "to_charge": "0", "above_valence_edge_in_hse06_ev": -0.02, "below_conduction_edge_in_hse06_ev": 4.64, "notes_on_hse06": ["Here it lies within the valence band."]}], "u_by_charge_in_hse06_ev": {"0": -2.14}, "states_in_hse06": [{"charge": "+1", "unpaired_electrons": 0, "lowest_of_the_charges_tried_at_fermi_levels": "below 1.94 eV", "formation_energy_in_r2scan_ev": 4.09, "correction_included_in_hse06_ev": 0.23, "bonds_of_the_added_As": "O at 1.70, O at 1.70, O at 1.70, N at 1.70 Å", "unpaired_electrons_tried_in_either_method": [0], "starts": {"HSE06": 1, "r²SCAN": 12}, "largest_force_ev_per_angstrom": 0.028, "relaxed_positions_of_atoms_that_moved_over_0.15_angstrom": {"O45": [5.2, 6.37, 1.88]}}, {"charge": "0", "unpaired_electrons": 1, "carriers": "on or beside the defect", "formation_energy_in_r2scan_ev": 6.32, "bonds_of_the_added_As": "O at 1.75, N at 1.77, O at 1.84, O at 1.95 Å", "atoms_with_most_spin": [{"atom": "As110", "spin": 0.35}, {"atom": "O44", "spin": 0.23, "from_the_added_atom_angstrom": 1.9, "bonds": "As at 1.95, Hf at 2.18, Hf at 2.19 Å"}, {"atom": "O45", "spin": 0.18, "from_the_added_atom_angstrom": 1.8, "bonds": "Si at 1.63, As at 1.84 Å"}, {"atom": "N34", "spin": 0.13, "from_the_added_atom_angstrom": 1.8, "bonds": "As at 1.77, Hf at 2.08, Hf at 2.27 Å"}], "other_minima": [{"uncorrected_energy_over_this_in_hse06_ev": 0.08, "unpaired_electrons": 1}], "unpaired_electrons_tried_in_either_method": [1], "starts": {"HSE06": 2, "r²SCAN": 14}, "largest_force_ev_per_angstrom": 0.014, "relaxed_positions_of_atoms_that_moved_over_0.15_angstrom": {"N37": [3.38, 1.6, 11.36], "O43": [8.32, 2.67, 2.99], "O44": [2.16, 7.3, 2.03], "O45": [5.62, 6.48, 1.9], "O46": [7.52, 2.02, 0.52], "O52": [9.24, 0.04, 1.88], "O58": [4.47, 4.18, 0.94], "O66": [6.96, 4.39, 1.63], "Si94": [5.75, 5.19, 0.92], "As110": [4.07, 7.35, 2.4]}}, {"charge": "−1", "unpaired_electrons": 0, "carriers": "on or beside the defect", "lowest_of_the_charges_tried_at_fermi_levels": "above 1.94 eV", "formation_energy_in_r2scan_ev": 6.62, "correction_included_in_hse06_ev": 0.04, "bonds_of_the_added_As": "N at 1.79, O at 1.79, O at 1.83 Å", "unpaired_electrons_tried_in_either_method": [0, 2], "starts": {"HSE06": 1, "r²SCAN": 28}, "largest_force_ev_per_angstrom": 0.038, "relaxed_positions_of_atoms_that_moved_over_0.15_angstrom": {"Hf2": [5.84, 0.52, 11.71], "Hf6": [9.77, 1.58, 1.97], "Hf7": [1.33, 0.07, 4.2], "Hf9": [1.06, 7.63, 0.08], "N28": [1.46, 4.18, 2.49], "N34": [4.62, 7.91, 4.05], "N36": [6.02, 10.51, 0.52], "N37": [3.43, 1.57, 11.34], "N40": [0.53, 1.9, 3.55], "O43": [8.31, 2.47, 3.01], "O44": [1.6, 7.74, 2.1], "O45": [5.65, 6.34, 2.03], "O46": [7.64, 1.77, 0.65], "O52": [9.5, -0.34, 1.53], "O53": [9.93, 9.73, 2.96], "O54": [4.27, 8.62, 1.43], "O55": [5.71, 1.93, 2.14], "O57": [7.81, 6.58, 4.33], "O58": [4.46, 4.13, 0.96], "O66": [6.99, 4.23, 1.58], "O68": [7.34, 10.2, 3.23], "O71": [8.11, 8.89, 1.04], "O86": [1.78, -0.06, 0.12], "O87": [0.32, 9.4, 1.0], "O89": [8.25, -0.02, 5.83], "Si91": [7.15, 2.67, 1.92], "Si94": [5.78, 5.1, 0.97], "Si96": [8.51, 10.0, 2.18], "Si97": [0.56, 9.03, 2.61], "Si101": [7.01, 9.13, 11.43], "Si104": [4.69, 10.16, 1.52], "As110": [4.1, 7.19, 2.5]}}]}